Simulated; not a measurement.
{"formula": "Li3AlGeO5", "space_group": "Pna2_1", "property": "spin–orbit splittings at the band edges", "method": {"name": "r²SCAN with spin–orbit coupling", "program": "dft", "known_error": "In our tests on 11 semiconductors with no atom heavier than tellurium, r²SCAN's split-off energies were typically 5% under the measured ones (in Carrier and Wei, arXiv:cond-mat/0403409), while its gaps are usually too narrow, and its spin splittings have had only one test against measurement (Sakano et al., arXiv:1205.3005)."}, "notes": ["The bands, and so the gap, were made self-consistent with spin–orbit coupling, with no atom moved.", "Coordinates of k are in the reciprocal axes of the conventional cell.", "The remaining notes are on the crystal's structure and ground state.", "The gap in r²SCAN is typically 20 to 30% too narrow, by our tests."], "structure": {"cell": {"a": 5.381, "b": 15.744, "c": 4.874}, "sites": [["Li", "4a", 0.1607, 0.0036, 0], ["Li", "4a", 0.1652, 0.1987, 0.0027], ["Li", "4a", 0.1798, 0.5991, 0.0026], ["Al", "4a", 0.1738, 0.7983, 0.0033], ["Ge", "4a", 0.1604, 0.4029, 0.9987], ["O", "4a", 0.1396, 0.2113, 0.4079], ["O", "4a", 0.1471, 0.6032, 0.4003], ["O", "4a", 0.1831, 0.9928, 0.3965], ["O", "4a", 0.1851, 0.8094, 0.3674], ["O", "4a", 0.1877, 0.3909, 0.3634]], "relaxed_in": "r²SCAN", "starting_structure": "a calculated one from the Materials Project"}, "values": {"r²SCAN_gap_without_the_coupling_eV": 4.9, "r²SCAN_gap_with_the_coupling_eV": 4.9, "valence_top_at": "near k = (0, 0, 0.42)", "conduction_bottom_at": "Γ", "valence_spin_splitting_meV": 0, "conduction_spin_splitting_meV": 0, "conduction_spin_splitting_coefficient_α_eV_Å": "under 0.05"}, "ground_state": {"method": "r²SCAN", "program": "dft", "energy_above_hull_meV_per_atom": 0, "magnetic_order": "none"}, "notes_on_the_results": {"notes": ["Without the coupling, neither edge is a threefold level that lies clear of the other bands, so no split-off energy is given.", "Spins at the valence edge: the band's two branches lie within 1 meV of each other. The edge lies 0.107 Å⁻¹ from the zone-boundary point k = (0, 0, 0.5), where time reversal makes them meet, and 13 meV higher than the band there. That is more than the splitting, so the edge has been moved by something else, and no linear coefficient describes it.", "Spins at the conduction edge: the band's two branches lie within 1 meV of each other. Near Γ they have no splitting that is linear in k, or one with a coefficient under 0.05 eV Å."]}, "run_times": {"this_property": ["r²SCAN+SOC single point with band energies (40 atoms, 24 k-points, with a search for the band edges over many further k-points): 2.4 min on 16 vCPUs (AMD EPYC)."]}}